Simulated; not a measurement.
{"formula": "Ti3PtGa2", "space_group": "P4/mmm", "property": "surface energy and work function", "of": {"face": "(0 0 1)", "terminations": ["Ga, with Ti at 1.99 Å and Pt at 3.92 Å beneath it as cut", "Ti, with Ga at 1.97 Å, Ti at 3.96 Å and Pt at 5.89 Å beneath it as cut"]}, "method": {"name": "r²SCAN on a slab", "program": "dft", "known_error": "In our r²SCAN tests on four faces of Fe and Ni, work functions were 0.25 to 1.0 eV too low, and Fe's mean surface energy matched measurement; other magnets' are untested."}, "notes": ["The slab was started in the crystal's magnetic order, and no other was tried at the face.", "The surface stress is rough: in our test on one face of a metal, it went from 0.8 to 1.9 N/m with the mesh and the thickness.", "The moments are sizes, for each element's outermost atoms, however deep those lie. Each is within a sphere whose radius is about 0.4 of its atom's shortest bond, so a change in that bond at the face changes the value by that alone.", "The cut breaks 50.7 Ti–Ga (2.80 Å) bonds per nm², for the two new faces together.", "The slab's two sides differ, so its energy and stress are their means, and any pair of numbers is in the order of the terminations.", "The slab is bare and stoichiometric. A learned potential (PET-OMat) chose its cut and starting positions, from which r²SCAN relaxed it, with its middle held. A reconstruction may have been missed, and no other thickness was tried.", "The values leave out spin–orbit coupling.", "The remaining notes are on the crystal's structure and ground state.", "r²SCAN can give a metal moments that are too large, or that the real one lacks, and can choose the wrong order."], "values": {"mean_surface_energy_J_per_m2": 2.35, "work_function_eV": [4.03, 4.3], "mean_tensile_surface_stress_averaged_over_directions_N_per_m": -0.2, "outer_atoms_move_out_from_slab_middle_A": [{"Ga": -0.2}, {"Ti": -0.07}], "moment_within_spheres_of_topmost_atoms_μB": [{"Ti": 0.02}, {"Ti": 0.67}], "their_moment_within_spheres_in_the_crystal_μB": [{"Ti": 0.71}, {"Ti": 0.11}]}, "structure": {"cell": {"a": 2.81, "c": 11.774}, "sites": [["Ti", "1a", 0, 0, 0], ["Ti", "2g", 0, 0, 0.336], ["Pt", "1d", 0.5, 0.5, 0.5], ["Ga", "2h", 0.5, 0.5, 0.1673]], "relaxed_in": "r²SCAN", "starting_structure": "a calculated one from the Alexandria database", "slab": {"atoms": 12, "thickness_A": 23.5, "surface_cell": {"a": 2.81, "b": 2.81, "gamma": 90.0}}}, "ground_state": {"method": "r²SCAN", "program": "dft", "energy_above_hull_meV_per_atom": 19, "magnetic_order": "antiferromagnetic"}, "notes_on_the_results": {"notes": ["Another cut of this face gives 2.25 J/m², as the mean of its two sides."]}, "run_times": {"this_property": ["The learned potential PET-OMat, first guess at the structure, which DFT may not use (12 atoms): 9 s on 4 vCPUs (Intel Xeon).", "The learned potential PET-OMat, screening and relaxations of candidate slabs, 3 runs (at most 96 atoms): from 40 s (1 face) to 3.2 min (12 faces) on 16 vCPUs, summing to 4.8 min.", "r²SCAN relaxation in a fixed cell, 6 runs (spin-polarised, cell with vacuum): from 37 s (12 atoms, 169 k-points, 4 steps) to 12 min (60 atoms, 26 k-points, 6 steps) on 16 vCPUs, summing to 33 min.", "r²SCAN single point, 9 runs (spin-polarised): from 16 s (12 atoms, 1,200 k-points) to 12 min (48 atoms, 60 k-points, cell with vacuum) on 16 vCPUs, summing to 42 min.", "Together these used 21 vCPU-hours.", "These runs were for 6 cuts of its faces together."]}}